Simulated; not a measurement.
{"series": "Wet etching by water, with 3 further water molecules: Ge(OH)₃ bound to a bridge or a halogen", "what_changes": "the group that leaves", "about": "These values are gathered from the members' own records, and the series may have further members that aren't given here. A pair of members is compared in the methods that have both. The methods disagree on it if two put it in opposite orders, each by more than any stated margin, and it's otherwise too close to tell if one is within that margin. Signs are counted likewise. A percentage is null where the mean size is within the margin. Agreement between methods doesn't show that they're right.", "quantities": [{"quantity": "the free-energy barrier at 25 °C, in kJ/mol, as the largest rise from the separate reactants, their complex or an intermediate", "methods_and_checks": ["Each cluster is a free molecule, whose name gives the bond that breaks after a dash, or as atoms 1 and 2 of its SMILES, and one step's rate isn't a film's etch rate. The functionals' values are def2-TZVPD single points by PySCF 2.15.1, in SMD water unless another continuum is named, on B3LYP-D4's structures, which a learned potential proposed, and with B3LYP-D4's vibrations. Any CCSD(T) is Psi4 1.11's DLPNO, with MP2's correction to the basis limit and ωB97M-V's solvation. The separate reactants are the cluster alone, and the etchant with its waters, each at 1 mol/L but for water, which is pure. Every method's barrier is along the path whose top is the lowest found by ωB97M-V, though it may start from a minimum beside that path, and every method's highest free energy is on that same path, which needn't be the lowest by the other methods. These calculations missed their check against measurements. ωB97M-V's barriers are 13 kJ/mol (17%) off on average for molecules in water, and order 49 of 53 clearly different pairs rightly, but its differences are about as far off as the measured ones are large. Against films' etch rates it's 27 kJ/mol (30%) off for Si, Ge and their compounds, and 44 (54%) too low for metals' oxides. It orders only 24 of 35 clear pairs of films rightly, and wrongly makes nitride faster than silica in dilute HF, and Ge slower than Si in H₂O₂."], "members": [{"member": "Ge(OH)₃–OH", "note": "Associative.", "ωB97M-V": 61.6, "PBE0-D3(BJ)": 57.2, "r²SCAN-D4": 44.1, "LC-ωPBE-D3(BJ)": 63.9, "ωB97M-V in C-PCM": 65.7}, {"member": "Ge(OH)₃–OGe(OH)₃", "note": "Associative.", "ωB97M-V": 49.2, "PBE0-D3(BJ)": 49.1, "r²SCAN-D4": 38.4, "LC-ωPBE-D3(BJ)": 52.1, "ωB97M-V in C-PCM": 51.4}, {"member": "Ge(OH)₃–OSi(OH)₃", "note": "Associative. Its record lists a doubt.", "ωB97M-V": 50.1, "PBE0-D3(BJ)": 45.2, "r²SCAN-D4": 36.8, "LC-ωPBE-D3(BJ)": 52.8, "ωB97M-V in C-PCM": 56.6}, {"member": "Ge(OH)₃–OGeH₃", "note": "Associative.", "ωB97M-V": 66.4, "PBE0-D3(BJ)": 61.9, "r²SCAN-D4": 48.2, "LC-ωPBE-D3(BJ)": 67.6, "ωB97M-V in C-PCM": 70.1}, {"member": "Ge(OH)₃–NHGeH₃", "note": "Associative.", "ωB97M-V": 54.0, "PBE0-D3(BJ)": 49.1, "r²SCAN-D4": 34.1, "LC-ωPBE-D3(BJ)": 56.8, "ωB97M-V in C-PCM": 57.0}, {"member": "Ge(OH)₃–SGeH₃", "note": "Associative.", "ωB97M-V": 90.3, "PBE0-D3(BJ)": 82.2, "r²SCAN-D4": 75.8, "LC-ωPBE-D3(BJ)": 93.7, "ωB97M-V in C-PCM": 93.1}, {"member": "Ge(OH)₃–F", "note": "Associative.", "ωB97M-V": 40.3, "PBE0-D3(BJ)": 36.9, "r²SCAN-D4": 35.0, "LC-ωPBE-D3(BJ)": 41.8, "CCSD(T)": 49.2, "ωB97M-V in C-PCM": 41.9}, {"member": "Ge(OH)₃–Cl", "note": "Associative.", "ωB97M-V": 28.2, "PBE0-D3(BJ)": 25.1, "r²SCAN-D4": 19.6, "LC-ωPBE-D3(BJ)": 32.6, "ωB97M-V in C-PCM": 27.3}], "agreement": {"margin": 4.0, "all methods": {"on_each_member's_sign": {"agree": 8, "disagree": 0}, "on_each_pair's_order": {"agree": 21, "disagree": 1, "too_close_to_tell": 6}}, "PBE0-D3(BJ) against ωB97M-V": {"on_each_member's_sign": {"agree": 8, "disagree": 0}, "on_each_pair's_order": {"agree": 25, "disagree": 0, "too_close_to_tell": 3}, "mean_difference": -4.17, "mean_absolute_difference_as_percent_of_the_mean_size": 7.6, "mean_absolute_difference_in_changes_between_members_as_percent_of_their_mean_size": 11.5}, "r²SCAN-D4 against ωB97M-V": {"on_each_member's_sign": {"agree": 8, "disagree": 0}, "on_each_pair's_order": {"agree": 22, "disagree": 1, "too_close_to_tell": 5}, "mean_difference": -13.5, "mean_absolute_difference_as_percent_of_the_mean_size": 24.6, "mean_absolute_difference_in_changes_between_members_as_percent_of_their_mean_size": 28.3}, "LC-ωPBE-D3(BJ) against ωB97M-V": {"on_each_member's_sign": {"agree": 8, "disagree": 0}, "on_each_pair's_order": {"agree": 25, "disagree": 0, "too_close_to_tell": 3}, "mean_difference": 2.65, "mean_absolute_difference_as_percent_of_the_mean_size": 4.8, "mean_absolute_difference_in_changes_between_members_as_percent_of_their_mean_size": 5.6}, "ωB97M-V in C-PCM against ωB97M-V": {"on_each_member's_sign": {"agree": 8, "disagree": 0}, "on_each_pair's_order": {"agree": 26, "disagree": 0, "too_close_to_tell": 2}, "mean_difference": 2.87, "mean_absolute_difference_as_percent_of_the_mean_size": 5.6, "mean_absolute_difference_in_changes_between_members_as_percent_of_their_mean_size": 11.4}}}, {"quantity": "the path's highest free energy above the separate reactants at 25 °C, in kJ/mol", "methods_and_checks": ["Each cluster is a free molecule, whose name gives the bond that breaks after a dash, or as atoms 1 and 2 of its SMILES, and one step's rate isn't a film's etch rate. The functionals' values are def2-TZVPD single points by PySCF 2.15.1, in SMD water unless another continuum is named, on B3LYP-D4's structures, which a learned potential proposed, and with B3LYP-D4's vibrations. Any CCSD(T) is Psi4 1.11's DLPNO, with MP2's correction to the basis limit and ωB97M-V's solvation. The separate reactants are the cluster alone, and the etchant with its waters, each at 1 mol/L but for water, which is pure. Every method's barrier is along the path whose top is the lowest found by ωB97M-V, though it may start from a minimum beside that path, and every method's highest free energy is on that same path, which needn't be the lowest by the other methods. These calculations missed their check against measurements. ωB97M-V's barriers are 13 kJ/mol (17%) off on average for molecules in water, and order 49 of 53 clearly different pairs rightly, but its differences are about as far off as the measured ones are large. Against films' etch rates it's 27 kJ/mol (30%) off for Si, Ge and their compounds, and 44 (54%) too low for metals' oxides. It orders only 24 of 35 clear pairs of films rightly, and wrongly makes nitride faster than silica in dilute HF, and Ge slower than Si in H₂O₂."], "members": [{"member": "Ge(OH)₃–OH", "ωB97M-V": 61.6, "PBE0-D3(BJ)": 57.2, "r²SCAN-D4": 44.1, "LC-ωPBE-D3(BJ)": 63.9, "ωB97M-V in C-PCM": 65.7}, {"member": "Ge(OH)₃–OGe(OH)₃", "ωB97M-V": 49.2, "PBE0-D3(BJ)": 44.8, "r²SCAN-D4": 31.0, "LC-ωPBE-D3(BJ)": 52.1, "ωB97M-V in C-PCM": 51.4}, {"member": "Ge(OH)₃–OSi(OH)₃", "ωB97M-V": 50.1, "PBE0-D3(BJ)": 44.4, "r²SCAN-D4": 32.5, "LC-ωPBE-D3(BJ)": 52.8, "ωB97M-V in C-PCM": 56.6}, {"member": "Ge(OH)₃–OGeH₃", "ωB97M-V": 66.4, "PBE0-D3(BJ)": 61.9, "r²SCAN-D4": 48.2, "LC-ωPBE-D3(BJ)": 67.6, "ωB97M-V in C-PCM": 70.1}, {"member": "Ge(OH)₃–NHGeH₃", "ωB97M-V": 54.0, "PBE0-D3(BJ)": 49.1, "r²SCAN-D4": 34.1, "LC-ωPBE-D3(BJ)": 56.8, "ωB97M-V in C-PCM": 57.0}, {"member": "Ge(OH)₃–SGeH₃", "ωB97M-V": 90.3, "PBE0-D3(BJ)": 82.2, "r²SCAN-D4": 75.8, "LC-ωPBE-D3(BJ)": 93.7, "ωB97M-V in C-PCM": 93.1}, {"member": "Ge(OH)₃–F", "ωB97M-V": 40.3, "PBE0-D3(BJ)": 36.9, "LC-ωPBE-D3(BJ)": 41.8, "CCSD(T)": 49.2, "ωB97M-V in C-PCM": 39.6}, {"member": "Ge(OH)₃–Cl", "ωB97M-V": 28.2, "PBE0-D3(BJ)": 25.1, "r²SCAN-D4": 19.6, "LC-ωPBE-D3(BJ)": 32.6, "ωB97M-V in C-PCM": 27.3}]}, {"quantity": "the free energy of the whole reaction with the neutral reagent, between separate molecules with no explicit water at 25 °C, in kJ/mol", "methods_and_checks": ["Each cluster is a free molecule, whose name gives the bond that breaks after a dash, or as atoms 1 and 2 of its SMILES, and one step's rate isn't a film's etch rate. The functionals' values are def2-TZVPD single points by PySCF 2.15.1, in SMD water unless another continuum is named, on B3LYP-D4's structures, which a learned potential proposed, and with B3LYP-D4's vibrations. Any CCSD(T) is Psi4 1.11's DLPNO, with MP2's correction to the basis limit and ωB97M-V's solvation. The separate reactants are the cluster alone, and the etchant with its waters, each at 1 mol/L but for water, which is pure.", "Against eight measured equilibria, ωB97M-V's net reactions are 28 kJ/mol (109%) too favourable for the four in which HF replaces a borate's OH, and 6 (47%) off on average for the rest.", {"for": ["Ge(OH)₃–F"], "about": "Against the NBS tables (Wagman et al., J. Phys. Chem. Ref. Data 11, Suppl. 2, 1982), ωB97M-V in SMD hydrates a lone HF 14 kJ/mol (43%) too weakly, and a water 4 kJ/mol (16%) too strongly, which by itself makes the side with HF too high."}], "members": [{"member": "Ge(OH)₃–OGe(OH)₃", "ωB97M-V": -7.4, "PBE0-D3(BJ)": -7.2, "r²SCAN-D4": -7.9, "LC-ωPBE-D3(BJ)": -6.9, "CCSD(T)": -6.5, "ωB97M-V in C-PCM": -3.5}, {"member": "Ge(OH)₃–OSi(OH)₃", "ωB97M-V": -4.6, "PBE0-D3(BJ)": -4.3, "r²SCAN-D4": -5.4, "LC-ωPBE-D3(BJ)": -3.3, "CCSD(T)": -4.2, "ωB97M-V in C-PCM": 0.0}, {"member": "Ge(OH)₃–OGeH₃", "ωB97M-V": -1.4, "PBE0-D3(BJ)": -2.0, "r²SCAN-D4": -2.5, "LC-ωPBE-D3(BJ)": -0.4, "CCSD(T)": 0.4, "ωB97M-V in C-PCM": 0.5}, {"member": "Ge(OH)₃–NHGeH₃", "ωB97M-V": -14.5, "PBE0-D3(BJ)": -13.8, "r²SCAN-D4": -19.2, "LC-ωPBE-D3(BJ)": -10.8, "CCSD(T)": -12.8, "ωB97M-V in C-PCM": -17.0}, {"member": "Ge(OH)₃–SGeH₃", "ωB97M-V": 1.9, "PBE0-D3(BJ)": 8.8, "r²SCAN-D4": 2.4, "LC-ωPBE-D3(BJ)": 4.1, "CCSD(T)": 3.5, "ωB97M-V in C-PCM": -1.7}, {"member": "Ge(OH)₃–F", "ωB97M-V": 21.9, "PBE0-D3(BJ)": 20.6, "r²SCAN-D4": 23.5, "LC-ωPBE-D3(BJ)": 21.7, "CCSD(T)": 18.6, "ωB97M-V in C-PCM": 19.1}, {"member": "Ge(OH)₃–Cl", "ωB97M-V": 26.3, "PBE0-D3(BJ)": 31.4, "r²SCAN-D4": 27.3, "LC-ωPBE-D3(BJ)": 24.9, "CCSD(T)": 25.0, "ωB97M-V in C-PCM": 21.9}], "agreement": {"margin": 4.0, "all methods": {"on_each_member's_sign": {"agree": 3, "disagree": 0, "too_close_to_tell": 4}, "on_each_pair's_order": {"agree": 13, "disagree": 0, "too_close_to_tell": 8}}, "PBE0-D3(BJ) against ωB97M-V": {"on_each_member's_sign": {"agree": 5, "disagree": 0, "too_close_to_tell": 2}, "on_each_pair's_order": {"agree": 18, "disagree": 0, "too_close_to_tell": 3}, "mean_difference": 1.61, "mean_absolute_difference_as_percent_of_the_mean_size": 19.4, "mean_absolute_difference_in_changes_between_members_as_percent_of_their_mean_size": 19.5}, "r²SCAN-D4 against ωB97M-V": {"on_each_member's_sign": {"agree": 5, "disagree": 0, "too_close_to_tell": 2}, "on_each_pair's_order": {"agree": 17, "disagree": 0, "too_close_to_tell": 4}, "mean_difference": -0.571, "mean_absolute_difference_as_percent_of_the_mean_size": 13.1, "mean_absolute_difference_in_changes_between_members_as_percent_of_their_mean_size": 13.0}, "LC-ωPBE-D3(BJ) against ωB97M-V": {"on_each_member's_sign": {"agree": 4, "disagree": 0, "too_close_to_tell": 3}, "on_each_pair's_order": {"agree": 16, "disagree": 0, "too_close_to_tell": 5}, "mean_difference": 1.01, "mean_absolute_difference_as_percent_of_the_mean_size": 13.2, "mean_absolute_difference_in_changes_between_members_as_percent_of_their_mean_size": 11.1}, "CCSD(T) against ωB97M-V": {"on_each_member's_sign": {"agree": 5, "disagree": 0, "too_close_to_tell": 2}, "on_each_pair's_order": {"agree": 18, "disagree": 0, "too_close_to_tell": 3}, "mean_difference": 0.257, "mean_absolute_difference_as_percent_of_the_mean_size": 14.1, "mean_absolute_difference_in_changes_between_members_as_percent_of_their_mean_size": 12.0}, "ωB97M-V in C-PCM against ωB97M-V": {"on_each_member's_sign": {"agree": 3, "disagree": 0, "too_close_to_tell": 4}, "on_each_pair's_order": {"agree": 14, "disagree": 0, "too_close_to_tell": 7}, "mean_difference": -0.414, "mean_absolute_difference_as_percent_of_the_mean_size": 30.4, "mean_absolute_difference_in_changes_between_members_as_percent_of_their_mean_size": 24.9}}}]}